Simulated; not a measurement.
{"formula": "CeY2N3", "space_group": "P-3m1", "property": "optical response and colour of a metal", "method": {"name": "r²SCAN", "program": "dft", "known_error": "In our tests on 21 metals, its reflectance near 633 nm missed the measured one by 4 percentage points in the median, but by 19 to 28 in copper, TiN and AuAl₂, and in an earlier test by 38 in VN."}, "notes": ["The spectrum is that of independent particles, without local fields or spin–orbit coupling. The free electrons' damping isn't calculated, but taken as 0.1 eV. The transitions between bands are smeared by 0.1 eV, and their lifetimes, which would smooth peaks and dips, are left out.", "A reflectance is a flat surface's at normal incidence, and the colour is that of its mirror reflection in daylight. They and ε are means over polarisations. The film is free-standing and has that mean ε, and the sunlight is AM1.5G. The sphere is far smaller than the wavelength, and a value for a range is a mean over photon energy.", "These are the figures of the magnetic order that is given, and can change much with that order. The plasma energy and colour can be far off if the moments are false. Correlation, which makes the electrons of a narrow f band heavier, is left out, so the real plasma energies are probably lower. r²SCAN misplaces the f levels of Ce, so the transitions from or to them are unreliable.", "The lowest plasmon is taken as the first energy at which ε₁ rises through zero with an ε₂ under 2, or under 5 if that zero is sharp. The strongest peak of energy loss can lie far higher. Over 8 eV ε₁ often grazes zero, so the plasmon can be many eV wide, and another zero could have counted. Its energy hasn't been tested against measurement.", "The remaining notes are on the crystal's structure and ground state.", "r²SCAN leaves the 4f electron of trivalent Ce at the Fermi level, which can make an insulator a metal. A partly filled 4f shell has several states in r²SCAN, and a calculation can end in one that is up to 0.1 eV per atom above the lowest.", "r²SCAN can give a metal moments that are too large, or that the real one lacks, and can choose the wrong order."], "caution": "The crystal's structure or ground state is in some doubt; see the notes after the results.", "values": {"unscreened_plasma_energy_of_free_electrons_eV": 2.53, "least_unscreened_plasma_energy_over_polarisations_eV": 2.41, "polarisation_of_plasmon_and_onset": "none, as they are those of the mean ε", "lowest_plasmon_eV": 12.93, "interband_onset_eV": null, "reflectance_percent": {"450 nm": 26, "550 nm": 24, "633 nm": 22, "650 nm": 23}, "permittivity_at_633_nm": {"ε1": 5.4, "ε2": 3.9}, "interband_ε2": {"0.5 eV": 18, "0.75 eV": 8.7, "1 eV": 3.6, "1.25 eV": 3.5, "1.5 eV": 2.2, "2 eV": 3.6, "3 eV": 5.6, "5 eV": 4.1}, "colour_CIELAB": {"L*": 56, "a*": 0, "b*": -3, "C*": 3}, "sunlight_absorbed_by_an_opaque_piece_percent": 71, "daylight_through_a_10_nm_film_percent": 63, "width_of_hyperbolic_range_eV": 0.0, "absorption_of_a_small_sphere_in_water_um2_per_um3": {"400 to 700 nm": 9.7, "700 to 1350 nm": 11}, "mean_interband_ε2_from_800_to_2500_nm": 6.1}, "structure": {"cell": {"a": 3.5, "c": 8.603}, "sites": [["Ce", "1a", 0, 0, 0], ["Y", "2d", "1/3", "2/3", 0.3385], ["N", "1b", 0, 0, 0.5], ["N", "2d", "1/3", "2/3", 0.8292]], "relaxed_in": "r²SCAN", "starting_structure": "a calculated one from the Alexandria database"}, "ground_state": {"method": "r²SCAN", "program": "dft", "energy_above_hull_meV_per_atom": 12, "magnetic_order": "ferromagnetic", "kind_of_order_is_decided_in_this_method": false}, "notes_on_the_results": {"notes": ["The free electrons' plasma energy is 2.53 eV (2.6 across c and 2.4 along c). The mean ε₁ first rises through zero at 1.09 eV, but with an ε₂ of 4.0 that is too damped to count as a plasmon. With such a loss a zero counts only if its width is under a fifth of its energy, and this one's width is 0.46 eV. The lowest zero that is sharp, or has little loss, is the plasmon at 12.93 eV.", "Up to 8 eV, the mean ε₂ of the transitions between bands has a local peak of 6.6 at 3.2 eV. It is already over 1 at 0.3 eV, the lowest energy that is looked at, so no onset is given. A clear window, in which it stays under 1 just above the plasmon, is looked for only where the plasmon lies under 5 eV.", "At 633 nm, depending on the polarisation, it reflects 24% across c and 19% along c, a contrast of 4 points by the unrounded values.", "Between 0.5 and 5 eV, a small sphere of it in water absorbs with its most prominent peak at 0.96 eV, where its cross-section for each volume is 19 μm² per μm³ and ε is −1.7 + 4.3i for the polarisation that absorbs most. By 5 eV that cross-section has risen further, to 36. The sphere's plasmon needs ε₁ near −3.5 and a small ε₂.", "From 1.03 eV to 1.23 eV, ε₁ is negative for one polarisation and positive for another. But to count as hyperbolic it has to be larger in size than ε₂ in both, and no such range is 0.05 eV wide. Within that stretch it comes nearest at 1.14 eV, where ε is 1.8 + 4.3i across c and −1.5 + 3.4i along c.", "The remaining notes are on the crystal's structure and ground state.", "The magnetic order is undecided, since the lowest states are too close to rank with confidence."]}, "run_times": {"this_property": ["r²SCAN single point with independent-particle optics (6 atoms, 1,152 k-points, 51 empty bands, k·p interpolation between the k-points, spin-polarised): 58 min on 4 vCPUs (Intel Xeon)."]}}